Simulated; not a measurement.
{"formula": "Nb14MoRu", "space_group": "Cmmm", "property": "orbital make-up of the electronic states", "method": {"name": "r²SCAN, with Löwdin's projections of the states", "program": "our DFT code", "known_error": "In our tests on 61 crystals, our DFT code and VASP agreed within 0.05 eV on a centre and 1 point on a share nine times in ten, but another choice of orbitals often changes a share by 10 to 60% of itself, and typically moves a centre by 0.1 eV, or by 0.3 for an early metal's d and 0.7 for a metal's p."}, "notes": ["Our DFT code projects the states on free atoms' orbitals, made orthogonal by Löwdin's method, and our own script averages over energy, so counts and shares are approximate.", "A shell's centre is the mean energy of the middle 80% of its filled states, over all its element's atoms, and its marks are the means around their 10% and 90% points. Its count includes its share of the bonds, so a formally empty shell has one too.", "Energies are from the Fermi level, and states are counted down to −12 eV, or −17 for Nb 4d and Mo 4d. A shell may have gaps between its marks, so its centre is a mean and needn't be a level. Weight in a distant band can pull a mark far out, and the centre too.", "Densities of states are of both spins, and are converged to about 5%, except beside narrow peaks and in dips. Those at the Fermi level are averaged over about 0.1 eV, so beside a steep edge they take in its tail.", "The rest of the states lies in shells that aren't named, such as most elements' outer s, or in no orbital, as between the atoms. Most metals' empty p shells aren't projected on, so their neighbours' counts and shares take in part of that weight."], "structure": {"cell": {"a": 6.518, "b": 9.267, "c": 9.284}, "sites": [["Nb", "2a", 0, 0, 0], ["Nb", "2b", 0.5, 0, 0], ["Nb", "4e", 0.25, 0.25, 0], ["Nb", "4f", 0.25, 0.25, 0.5], ["Nb", "8n", 0, 0.2499, 0.2502], ["Nb", "8o", 0.2504, 0, 0.2618], ["Mo", "2c", 0.5, 0, 0.5], ["Ru", "2d", 0, 0, 0.5]], "relaxed_in": "r²SCAN", "starting_structure": "a calculated one from the Alexandria database"}, "values": {"filled_shells": {"Nb 4d": {"electrons_per_atom": 4.2, "centre_eV": -1.78, "lower_mark_eV": -3.5, "upper_mark_eV": -0.3}, "Mo 4d": {"electrons_per_atom": 5.3, "centre_eV": -1.96, "lower_mark_eV": -3.6, "upper_mark_eV": -0.5}, "Ru 4d": {"electrons_per_atom": 7.2, "centre_eV": -2.74, "lower_mark_eV": -3.9, "upper_mark_eV": -1.1}}, "states_at_the_fermi_level_per_eV_per_atom": 1.02, "mean_states_per_eV_per_atom_in_ranges_from_the_fermi_level": {"−1.5 to 0 eV": 1.34, "−0.3 to 0 eV": 1.28, "0 to 0.3 eV": 0.84, "0 to 1.5 eV": 0.65}, "shares_at_the_fermi_level_percent": {"Nb 4d": 80, "Mo 4d": 3, "Ru 4d": 3, "the rest": 14}, "states_at_the_fermi_level_per_eV_per_atom_of_its_element": {"Nb 4d": 0.94, "Mo 4d": 0.56, "Ru 4d": 0.42}}, "ground_state": {"method": "r²SCAN", "program": "our DFT code", "energy_above_hull_meV_per_atom": 5, "magnetic_order": "none"}, "notes_on_the_results": {"notes": ["Within 1.5 eV of the Fermi level the density of states, per eV and atom and averaged over about 0.1 eV, is highest (1.57) at −0.40 eV. Within 1.5 eV of the Fermi level it is lowest (0.45) at +0.75 eV."]}, "run_times": {"this_property": ["Our DFT code, r²SCAN single point with density of states (16 atoms, 196 k-points, 1,183-point k-mesh for the density of states): 52 s on 16 vCPUs (AMD EPYC)."]}}